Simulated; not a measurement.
{"formula": "Co2Ni4Cu", "space_group": "R-3m", "property": "magnetic ground state among collinear orders", "method": {"name": "r²SCAN", "program": "dft", "known_error": "On metals of V to Ni other than oxides and halides in our tests, it told rightly whether a magnet has a net moment or is an antiferromagnet in 82 of 96, made strong magnets' net moments 14% too large on average, and gave moments to 13 of 22 that have no magnetic order. Its competing phases and elements may have used any of our builds. Put on one zero, their energies agreed within 0.13 meV per atom in nine of ten, but about one magnetic run in fifty ended in another state."}, "notes": ["The moments are spins alone, and a site's is that within a sphere whose radius is about 0.4 of its atom's shortest bond.", "A label such as Ni1 counts that element's sites, in the structure's order.", "Moments that are too large can reverse the polarisation's sign, as they do in iron.", "r²SCAN puts the magnetic metals Cr, Fe and Co too low in energy beside many of their compounds, so one that has been made can seem unstable, most of all where that element is among its competing phases.", "In our tests r²SCAN made most magnetic metals' net moments too large, a few by over half. A weak moment can be several times too large, and even a large one may not be real."], "caution": "Some of these results are doubtful; see the notes after them.", "values": {"magnetic_order": "ferromagnetic", "kind_of_order_is_decided_in_this_method": false, "net_moment_μB_per_formula_unit": 6.48, "magnetisation_T": 1.01, "site_moments_μB": {"Co": 2.0, "Ni1": 0.77, "Ni2": 0.71}, "spin_polarisation_at_fermi_level_percent": -69, "list_of_orders": [{"order": "parallel spins", "energy_meV_per_magnetic_atom": 0}, {"order": "spins opposed in none of the Co–Ni2 pairs at 2.46 Å, none of the Ni1–Ni1 pairs at 2.48 Å and all of the Ni2–Ni2 pairs at 4.40 Å", "energy_meV_per_magnetic_atom": 0.8}, {"order": "spins opposed in none of the Co–Ni2 pairs at 2.46 Å, all of the Ni1–Ni1 pairs at 2.48 Å and none of the Ni2–Ni2 pairs at 4.40 Å", "energy_meV_per_magnetic_atom": 14.5}]}, "structure": {"cell": {"a": 2.463, "c": 42.763}, "sites": [["Co", "6c", 0, 0, 0.4289], ["Ni", "6c", 0, 0, 0.1429], ["Ni", "6c", 0, 0, 0.2846], ["Cu", "3a", 0, 0, 0]], "relaxed_in": "r²SCAN", "starting_structure": "a calculated one from the Alexandria database"}, "ground_state": {"method": "r²SCAN", "program": "dft", "energy_above_hull_meV_per_atom": 31}, "notes_on_the_results": {"notes": ["By their coarse meshes of k-points, the list's energies can be several meV off.", "The polarisation is averaged over about 0.1 eV, and is negative since it favours the minority spin.", "The magnetic order is undecided, since the lowest states are too close to rank with confidence. One of them has opposed spins and no net moment, and the values are for another.", "This is the lowest state found from 33 collinear starts. The list's distances and energies, per Co or Ni atom, are from rougher runs with fewer k-points, on the structure relaxed from parallel spins. With the full k-points, and relaxed only where that promised a gain, the best other state lies 0.6 meV per Co or Ni atom higher. The list leaves out further states, from +15.8 up."]}}